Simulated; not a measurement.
{"formula": "LaRhPdGe2", "space_group": "P4/nmm", "property": "electric field gradients and quadrupole couplings", "method": {"name": "r²SCAN", "program": "our DFT code", "known_error": "In our tests on 74 crystals, 83 quadrupole couplings of various elements lay typically 10% from the measured ones, and within 25% four times in five, though small ones can be far off."}, "notes": ["The gradients are for atoms at rest. Vzz is the tensor's principal value of largest size. A coupling is the size of eQVzz/h, for the isotope's tabulated quadrupole moment Q (Stone, IAEA, INDC(NDS)-0833, 2021). A site's number counts its element's sites in the structure's order.", "The gradient at Pd is what is left of large parts that cancel. In our repeats of gradients over 0.3 × 10²¹ V/m² that passed our other checks, our DFT code's and VASP's sizes differed by over a quarter at 3 of 36 sites of Pd and 12 of 55 of Pt."], "caution": "Some of these results are doubtful; see the notes after them.", "values": {"sites": {"La": {"Vzz_1e21_V_per_m2": 1.94, "asymmetry": 0.0, "Vzz_axis": "along c", "isotope": "139La", "quadrupole_coupling_size_MHz": 9.65, "highest_NQR_line_MHz": 2.07}, "Rh": {"Vzz_1e21_V_per_m2": -1.32, "asymmetry": 0.0}, "Pd": {"Vzz_1e21_V_per_m2": -0.92, "asymmetry": 0.0, "isotope": "105Pd", "quadrupole_coupling_size_MHz": 14.7, "highest_NQR_line_MHz": 4.42}, "Ge1": {"Vzz_1e21_V_per_m2": -10.9, "asymmetry": 0.0, "isotope": "73Ge", "quadrupole_coupling_size_MHz": 51.7, "highest_NQR_line_MHz": 8.61}, "Ge2": {"Vzz_1e21_V_per_m2": -2.12, "asymmetry": 0.0, "isotope": "73Ge", "quadrupole_coupling_size_MHz": 10.0, "highest_NQR_line_MHz": 1.67}}}, "structure": {"origin_choice": 2, "cell": {"a": 4.28, "c": 10.367}, "sites": [["La", "2c", 0.25, 0.25, 0.2533], ["Rh", "2a", 0.75, 0.25, 0], ["Pd", "2c", 0.25, 0.25, 0.6324], ["Ge", "2b", 0.75, 0.25, 0.5], ["Ge", "2c", 0.25, 0.25, 0.8768]], "relaxed_in": "r²SCAN", "starting_structure": "a calculated one from the Materials Project"}, "ground_state": {"method": "r²SCAN", "program": "our DFT code", "energy_above_hull_meV_per_atom": 2, "magnetic_order": "none"}, "notes_on_the_results": {"notes": ["At Rh, Pd, Ge1 and Ge2, a coarser mesh of k-points may change the gradient by up to a quarter, or by 0.04 × 10²¹ V/m² where it is small.", "The remaining notes are on the crystal's structure and ground state.", "Learned potentials relaxed some other structures of this formula and put them higher, and DFT didn't calculate them, so one may still be lower."]}, "run_times": {"this_property": ["Our DFT code, r²SCAN single point with electric field gradients (10 atoms, 2,048 k-points): 18 s on 16 vCPUs (AMD EPYC).", "Our DFT code, r²SCAN single point with electric field gradients (10 atoms, 968 k-points): 34 s on 4 vCPUs (AMD EPYC).", "Together these used 7.1 vCPU-minutes."]}}